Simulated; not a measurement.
{"formula": "NiVO3", "space_group": "P-1", "property": "surface energy and band edges", "of": {"face": "(0 1 0)", "termination": "O, with Ni at 0.35 Å beneath it as cut"}, "method": {"name": "r²SCAN+U (U = 2.4 eV on Ni and 1 eV on V) on a slab", "program": "dft", "known_error": "Magnets with a gap are untested, and on ten faces of other crystals ionisation energies were on average 0.8 eV too low in r²SCAN and 0.4 eV off in HSE06, and up to 1.7 and 1.1 too low. No slab in those tests had a U."}, "notes": ["The slab was started in the crystal's magnetic order, and no other was tried at the face.", "The band edges are the crystal's own, and leave out the face's states in the gap.", "The moments are sizes, for each element's outermost atoms, however deep those lie. Each is within a sphere whose radius is about 0.4 of its atom's shortest bond, so a change in that bond at the face changes the value by that alone.", "The cut breaks 16.9 Ni–O (2.04 to 2.14 Å) and 8.4 V–O (2.01 Å) bonds per nm², for the two new faces together.", "The slab is bare and stoichiometric. A learned potential (PET-OMat) chose its cut and starting positions, from which r²SCAN+U relaxed it, with its middle held. A reconstruction may have been missed.", "The remaining notes are on the crystal's structure and ground state.", "In our tests on oxides, the gap in r²SCAN with a U missed measured ones by 0.5 eV on average, and was about as often too wide as too narrow.", "r²SCAN+U can choose the wrong magnetic order, or give one to a crystal that really has none."], "caution": "Some of these results are doubtful; see the notes after them.", "structure": {"cell": {"a": 4.896, "b": 4.982, "c": 5.366, "alpha": 62.64, "beta": 64.54, "gamma": 61.33}, "sites": [["Ni", "2i", 0.1519, 0.148, 0.0522], ["V", "2i", 0.3571, 0.3385, 0.4433], ["O", "2i", 0.0723, 0.4438, 0.2618], ["O", "2i", 0.265, 0.9367, 0.7364], ["O", "2i", 0.4596, 0.7284, 0.2599]], "relaxed_in": "r²SCAN+U (U = 2.4 eV on Ni and 1 eV on V)", "starting_structure": "a calculated one from the Materials Project", "slab": {"atoms": 100, "thickness_A": 20.7, "surface_cell": {"a": 5.49, "b": 8.68, "gamma": 84.2}}}, "values": {"surface_energy_J_per_m2": 1.3, "ionisation_energy_eV": 5.43, "electron_affinity_eV": 4.27, "gap_at_face_eV": 1.05, "filled_surface_states_above_valence_top_eV": 0.11, "tensile_surface_stress_averaged_over_directions_N_per_m": -0.5, "outer_atoms_move_out_from_slab_middle_A": {"O": 0.04}, "moment_within_spheres_of_topmost_atoms_μB": {"Ni": 1.57, "V": 0.65}, "their_moment_within_spheres_in_the_crystal_μB": {"Ni": 1.65, "V": 0.76}}, "ground_state": {"method": "r²SCAN+U", "program": "dft", "energy_above_hull_meV_per_atom": 12, "magnetic_order": "antiferromagnetic"}, "notes_on_the_results": {"notes": ["A calculation of the band edges in HSE06 failed.", "In the slab's middle, the orbitals that have a U started from the crystal's own filling. Near its faces they went on from a thinner slab's, which had started from that too. The free atoms were slightly shaken. Some or all of the outer V ions ended in another filling than the crystal's. The outer ions' other fillings weren't searched, and one may lie lower.", "The remaining notes are on the crystal's structure and ground state.", "The crystal's relaxation began in space group P1 with 10 atoms in the primitive cell, and ended within 0.03 Å of the higher symmetry of space group P-1."]}, "run_times": {"this_property": ["The learned potential PET-OMat, first guess at the structure, which DFT may not use (20 atoms): 10 s on 4 vCPUs (AMD EPYC).", "The learned potential PET-OMat, screening and relaxations of candidate slabs, 4 runs: from 65 s (at most 96 atoms, 1 face) to 5.3 min (at most 200 atoms, 6 faces) on 16 vCPUs (AMD EPYC), summing to 11 min.", "r²SCAN+U relaxation in a fixed cell, 10 runs (spin-polarised): from 21 s (20 atoms, 81 k-points, 6 steps) to 26 min (120 atoms, 9 k-points, cell with vacuum, 8 steps) on 16 vCPUs, summing to 48 min.", "r²SCAN+U single point, 13 runs (spin-polarised): from 15 s (20 atoms, 81 k-points) to 3.1 min (120 atoms, 16 k-points, cell with vacuum) on 16 vCPUs, summing to 15 min.", "r²SCAN+U single point with band energies, 4 runs (spin-polarised): from 11 s (20 atoms, 48 k-points, bands at 1 k-point) to 21 min (120 atoms, 16 k-points, bands at 20 k-points, cell with vacuum) on 16 vCPUs, summing to 33 min.", "HSE06 single point with band energies (20 atoms, 48 k-points, bands at 6 k-points, spin-polarised): 37 s on 16 vCPUs (AMD EPYC).", "HSE06 single point, with its SCF unconverged (80 atoms, 4 k-points, spin-polarised, cell with vacuum): 21 min on 32 vCPUs (Intel Xeon).", "HSE06 single point, with its SCF unconverged, 2 runs (60 atoms, 6 k-points, spin-polarised, cell with vacuum): 16 to 28 min each on 16 vCPUs (Intel Xeon).", "HSE06 single point (80 atoms, 4 k-points, spin-polarised, cell with vacuum): 78 min on 32 vCPUs (Intel Xeon).", "HSE06 single point (60 atoms, 6 k-points, spin-polarised, cell with vacuum): 84 min on 16 vCPUs (AMD EPYC).", "HSE06 single point, unfinished (60 atoms, 6 k-points, spin-polarised, cell with vacuum): 10 h on 16 vCPUs (Intel Xeon).", "Together these used 275 vCPU-hours.", "These runs were for 3 cuts of its faces together."]}}